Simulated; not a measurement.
{"formula": "Sc11Ru4", "space_group": "Fm-3m", "property": "electric field gradients and quadrupole couplings", "method": {"name": "r²SCAN", "program": "dft", "known_error": "In our tests on 74 crystals, 83 quadrupole couplings of various elements lay typically 10% from the measured ones, and within 25% four times in five, though small ones can be far off."}, "notes": ["The gradients are for atoms at rest. Vzz is the tensor's principal value of largest size. A coupling is the size of eQVzz/h, for the isotope's tabulated quadrupole moment Q (Stone, IAEA, INDC(NDS)-0833, 2021). A site's number counts its element's sites in the structure's order."], "values": {"sites": {"Sc1": {"Vzz_1e21_V_per_m2": -2.16, "asymmetry": 0.0, "Vzz_axis": "along ⟨100⟩ (towards a neighbouring Ru)", "isotope": "45Sc", "quadrupole_coupling_size_MHz": 11.5, "highest_NQR_line_MHz": 2.46}, "Sc2": {"Vzz_1e21_V_per_m2": 2.69, "asymmetry": 0.0, "Vzz_axis": "along ⟨111⟩", "isotope": "45Sc", "quadrupole_coupling_size_MHz": 14.3, "highest_NQR_line_MHz": 3.06}, "Sc3": {"Vzz_1e21_V_per_m2": 0.16, "asymmetry": 0.0, "Vzz_axis": "along ⟨111⟩ (towards a neighbouring Ru)", "isotope": "45Sc", "quadrupole_coupling_size_MHz": 0.852, "highest_NQR_line_MHz": 0.183}, "Ru1": {"Vzz_1e21_V_per_m2": 0.0}, "Ru2": {"Vzz_1e21_V_per_m2": 0.0}, "Ru3": {"Vzz_1e21_V_per_m2": 12.0, "asymmetry": 0.55, "isotope": "101Ru", "quadrupole_coupling_size_MHz": 133, "highest_NQR_line_MHz": 38.0}}}, "structure": {"cell": {"a": 13.336}, "sites": [["Sc", "24e", 0.1974, 0, 0], ["Sc", "32f", 0.156, 0.156, 0.156], ["Sc", "32f", 0.3835, 0.3835, 0.3835], ["Ru", "4a", 0, 0, 0], ["Ru", "4b", 0.5, 0.5, 0.5], ["Ru", "24d", 0, 0.25, 0.25]], "relaxed_in": "r²SCAN", "starting_structure": "a calculated one from the Materials Project"}, "ground_state": {"method": "r²SCAN", "program": "dft", "energy_above_hull_meV_per_atom": 0, "magnetic_order": "none"}, "notes_on_the_results": {"notes": ["At Ru3, a coarser mesh of k-points may change the gradient by up to a quarter, or by 0.04 × 10²¹ V/m² where it is small."]}, "run_times": {"this_property": ["r²SCAN single point with electric field gradients, 2 runs (30 atoms): 10 s (5×5×5 k-mesh) and 14 s (6×6×6 k-mesh) on 16 vCPUs (AMD EPYC)."]}}